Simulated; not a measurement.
{"formula": "Cr6AlGe", "space_group": "Pm-3", "property": "electric field gradients and quadrupole couplings", "method": {"name": "r²SCAN", "program": "dft", "known_error": "In our tests on 74 crystals, none a known magnet or with a U, 83 quadrupole couplings lay typically 10% from the measured ones, but small ones can be far off, and in four salts with nearly degenerate d orbitals Fe's Mössbauer splittings were mostly 1.6 to 3 times too large."}, "notes": ["The gradients are for atoms at rest. Vzz is the tensor's principal value of largest size. A coupling is the size of eQVzz/h, for the isotope's tabulated quadrupole moment Q (Stone, IAEA, INDC(NDS)-0833, 2021).", "The gradients are those of the magnetic state, whose order, uneven filling of the orbitals or slight distortion can give a site a gradient or an asymmetry that the structure's symmetry forbids. Where it makes a site's atoms differ, the largest is given. An NQR line leaves out the hyperfine field of that order, which would split it.", "The remaining notes are on the crystal's structure and ground state.", "r²SCAN puts the magnetic metals Cr, Fe and Co too low in energy beside many of their compounds, so one that has been made can seem unstable, most of all where that element is among its competing phases.", "r²SCAN can give a metal moments that are too large, or that the real one lacks, and can choose the wrong order."], "caution": "Some of these results are doubtful; see the notes after them.", "structure": {"cell": {"a": 4.715}, "sites": [["Cr", "6f", 0.25, 0, 0.5], ["Al", "1a", 0, 0, 0], ["Ge", "1b", 0.5, 0.5, 0.5]], "relaxed_in": "r²SCAN", "starting_structure": "a guess, made by putting other elements into another crystal's structure, and relaxing or resizing it with learned potentials"}, "values": {"sites": {"Cr": {"Vzz_1e21_V_per_m2": -2.61, "asymmetry": 0.47, "Vzz_axis": "at 87° to its shortest bond (to Cr)", "isotope": "53Cr", "quadrupole_coupling_size_MHz": 9.46, "highest_NQR_line_MHz": 4.9}, "Al": {"Vzz_1e21_V_per_m2": -0.04}, "Ge": {"Vzz_1e21_V_per_m2": 0.72, "asymmetry": 0.0, "isotope": "73Ge", "quadrupole_coupling_size_MHz": 3.4, "highest_NQR_line_MHz": 0.566}}}, "ground_state": {"method": "r²SCAN", "program": "dft", "energy_above_hull_meV_per_atom": 99, "magnetic_order": "antiferromagnetic"}, "notes_on_the_results": {"notes": ["By Löwdin's projections, Cr's d orbitals hold 5.16 electrons, and dxy + dx²−y² − (dxz + dyz)/2 − dz² is −0.08, with z along the axis of Vzz. These counts move charge from anions to cations, so they compare only between sites with like neighbours, and to about 0.03 electron. A positive imbalance makes Vzz more positive, but uneven p orbitals, which aren't counted, often outweigh it.", "At Al and Ge, a coarser mesh of k-points may change the gradient by up to a quarter, or by 0.04 × 10²¹ V/m² where it is small.", "At Al the asymmetry comes out as 0.00, and 27Al's coupling and highest NQR line as 0.133 and 0.04 MHz. Only Vzz is given as a value, and it shows only that the gradient is near zero, since in a metal so small a one may be mostly the k-mesh's noise.", "The remaining notes are on the crystal's structure and ground state.", "In its magnetic order, a distortion strains the crystal by up to 1.1%, which is averaged out in the structure that is given."]}, "run_times": {"this_property": ["r²SCAN single point with electric field gradients, 2 runs (8 atoms, spin-polarised): 1.7 min (2,000 k-points) and 3.3 min (4,000 k-points) on 16 vCPUs (AMD EPYC).", "r²SCAN single point (8 atoms, 864 k-points, spin-polarised): 59 s on 16 vCPUs (AMD EPYC).", "Together these used 97 vCPU-minutes."]}}